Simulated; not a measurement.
{"formula": "Li4Cr2Sn3V3O16", "space_group": "P1", "property": "Bader charges", "method": {"name": "r²SCAN+U (U = 1 eV on Cr and 1 eV on V), with Bader's analysis of the density", "program": "our DFT code", "known_error": "In our tests on over 100 crystals, our DFT code's and VASP's mean charges of an element differed by 0.01 e in the median, and by about 0.3 e at most, in perchlorates, where our DFT code's match a calculation with all the electrons."}, "notes": ["Sites are numbered by element in the order of the structure's list, and are given only where an element's atoms differ by 0.05 e or more.", "A Bader charge is not an oxidation state: in a salt it's usually smaller, and in an alloy it also counts how the atoms share the space.", "Our own script averages the atoms' charges, and gives any maximum of the density on a bond between two like atoms of a non-metal or metalloid to those atoms.", "The values leave out spin–orbit coupling.", "The remaining notes are on the crystal's structure and ground state.", "In our tests on oxides, the gap in r²SCAN with a U missed measured ones by 0.5 eV on average, and was about as often too wide as too narrow.", "r²SCAN+U can choose the wrong magnetic order, or give one to a crystal that really has none."], "caution": "The crystal's structure or ground state is in some doubt; see the notes after the results.", "values": {"mean_charges_e": {"Li": 0.89, "Cr": 1.9, "Sn": 2.51, "V": 2.01, "O": -1.31}, "charges_of_unlike_sites_e": {"V1": 2.18, "V2": 1.94, "V3": 1.93, "O1": -1.36, "O2": -1.32, "O3": -1.29, "O4": -1.34, "O5": -1.33, "O6": -1.3, "O7": -1.3, "O8": -1.2, "O9": -1.31, "O10": -1.32, "O11": -1.31, "O12": -1.33, "O13": -1.34, "O14": -1.32, "O15": -1.29, "O16": -1.31}, "mean_basin_volumes_Å3": {"Li": 3.0, "Cr": 8.4, "Sn": 9.8, "V": 7.7, "O": 13.6}}, "structure": {"cell": {"a": 6.017, "b": 6.026, "c": 9.505, "alpha": 89.76, "beta": 89.77, "gamma": 60.24}, "sites": [["Li", "1a", 0, 0, 0], ["Li", "1a", 0.0199, 0.9887, 0.4908], ["Li", "1a", 0.352, 0.2979, 0.5936], ["Li", "1a", 0.6935, 0.6114, 0.0991], ["Cr", "1a", 0.3511, 0.2979, 0.0065], ["Cr", "1a", 0.6909, 0.629, 0.5031], ["Sn", "1a", 0.1835, 0.6266, 0.2778], ["Sn", "1a", 0.3569, 0.7966, 0.7777], ["Sn", "1a", 0.8498, 0.7975, 0.7776], ["V", "1a", 0.2164, 0.1175, 0.2712], ["V", "1a", 0.6847, 0.1443, 0.285], ["V", "1a", 0.8492, 0.3052, 0.7765], ["O", "1a", 0.0199, 0.9662, 0.6735], ["O", "1a", 0.0272, 0.9734, 0.1824], ["O", "1a", 0.063, 0.4329, 0.1463], ["O", "1a", 0.1753, 0.1405, 0.8887], ["O", "1a", 0.1797, 0.6426, 0.9], ["O", "1a", 0.3423, 0.2948, 0.3909], ["O", "1a", 0.3519, 0.8087, 0.389], ["O", "1a", 0.4865, 0.0066, 0.1522], ["O", "1a", 0.5034, 0.4331, 0.1477], ["O", "1a", 0.5392, 0.9271, 0.6421], ["O", "1a", 0.5443, 0.4821, 0.6457], ["O", "1a", 0.6832, 0.6353, 0.8947], ["O", "1a", 0.6873, 0.1392, 0.8897], ["O", "1a", 0.8455, 0.8154, 0.3911], ["O", "1a", 0.8621, 0.2978, 0.3818], ["O", "1a", 0.9784, 0.4833, 0.6464]], "relaxed_in": "r²SCAN+U (U = 1 eV on Cr and 1 eV on V)", "starting_structure": "a calculated one from the Materials Project"}, "ground_state": {"method": "r²SCAN+U", "program": "our DFT code", "energy_above_hull_meV_per_atom": 72, "magnetic_order": "ferrimagnetic", "kind_of_order_is_decided_in_this_method": false}, "notes_on_the_results": {"notes": ["The remaining notes are on the crystal's structure and ground state.", "The magnetic order is undecided, since the lowest states are too close to rank with confidence.", "The gap depends on the order: in r²SCAN+U and on the same k-points, another state, with opposed spins and no net moment, has a gap that is 0.06 eV wider."]}, "run_times": {"this_property": ["Our DFT code, r²SCAN+U single point with Bader charges (28 atoms, 144 k-points, spin-polarised): 3.5 min on 16 vCPUs (Intel Xeon)."]}}